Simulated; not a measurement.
{"series": "Metals at charge +3 in amorphous Nb₂O₅", "what_changes": "the metal", "about": "These values are gathered from the members' own records, and the series may have further members that aren't given here. A pair of members is compared in the methods that have both. The methods disagree on it if two put it in opposite orders, each by more than any stated margin, and it's otherwise too close to tell if one is within that margin. Signs are counted likewise. A percentage is null where the mean size is within the margin. Agreement between methods doesn't show that they're right.", "quantities": [{"quantity": "the barrier to moving 10 Å from the lowest site, in eV", "methods_and_checks": ["Plane-wave PAW DFT, at Γ, as means over one to four periodic amorphous cells. The cells were quenched by a learned potential, or built by bond switching with an assumed chemistry and annealed by one, and then relaxed by DFT. r²SCAN found the structures. The other methods are single points at its lowest sites and its one or two highest tops, and may themselves prefer others. DD-PBE0 is PBE0 with 1/ε∞ of exact exchange. The guest is one added atom, and a charge is the whole cell's. The barriers missed their check, as singly charged ions' barriers in SiO₂ and As₂Se₃ were about a quarter too low, and most other films and charges are unchecked. Cells scatter by about 20%, and barriers over 2.8 eV are usually too high, as lower chains are missed."], "members": [{"member": "Al", "r²SCAN+rVV10": 1.97, "HSE06": 2.19, "DD-PBE0": 2.13}, {"member": "Sc", "note": "Some have doubts on their state or path.", "r²SCAN+rVV10": 2.54, "PBEsol": 2.29, "HSE06": 2.41, "DD-PBE0": 2.42}, {"member": "Ti", "note": "Some have doubts on their state or path.", "r²SCAN+rVV10": 2.3, "PBEsol": 2.38}, {"member": "Cr", "note": "Some have doubts on their state or path.", "r²SCAN": 2.22, "r²SCAN+rVV10": 2.23, "PBEsol": 2.06, "HSE06": 2.22, "DD-PBE0": 2.19}, {"member": "Mn", "note": "Some have doubts on their state or path.", "r²SCAN": 1.61, "r²SCAN+rVV10": 1.61, "HSE06": 1.74, "DD-PBE0": 1.7}, {"member": "Fe", "note": "Some have doubts on their state or path.", "r²SCAN": 2.03, "r²SCAN+rVV10": 2.08, "HSE06": 1.93, "DD-PBE0": 1.9}, {"member": "Ga", "note": "Some have doubts on their state or path.", "r²SCAN+rVV10": 2.03, "PBEsol": 2.06, "HSE06": 2.08, "DD-PBE0": 2.03}, {"member": "Y", "r²SCAN+rVV10": 2.17, "PBEsol": 2.03, "HSE06": 2.07, "DD-PBE0": 2.06}, {"member": "Ru", "note": "Some have doubts on their state or path.", "PBEsol": 2.1, "HSE06": 2.02}, {"member": "Rh", "r²SCAN": 2.61, "r²SCAN+rVV10": 2.62, "PBEsol": 2.55, "DD-PBE0": 2.73}, {"member": "In", "note": "Some have doubts on their state or path.", "r²SCAN+rVV10": 2.17, "PBEsol": 1.76, "HSE06": 1.85, "DD-PBE0": 1.93}, {"member": "Sb", "note": "Some have doubts on their state or path.", "r²SCAN": 3.41, "r²SCAN+rVV10": 3.39, "PBEsol": 2.96, "HSE06": 3.51, "DD-PBE0": 3.47}, {"member": "La", "note": "Some have doubts on their state or path.", "r²SCAN": 3.03, "r²SCAN+rVV10": 3.05, "PBEsol": 2.91, "HSE06": 3.04, "DD-PBE0": 3.02}, {"member": "Ir", "note": "Some have doubts on their state or path.", "r²SCAN": 2.99, "r²SCAN+rVV10": 3.0, "PBEsol": 2.88, "HSE06": 3.17, "DD-PBE0": 3.12}, {"member": "Bi", "note": "Some have doubts on their state or path.", "r²SCAN": 3.11, "r²SCAN+rVV10": 3.08, "PBEsol": 2.61, "HSE06": 3.08, "DD-PBE0": 3.08}]}]}